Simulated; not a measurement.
{"formula": "K2SiSeS2", "space_group": "C2/m", "property": "refractive index and optical absorption", "method": {"name": "r²SCAN+rVV10 by independent particles, moved to HSE06's gap, without excitons, local fields, phonons or spin–orbit coupling", "program": "dft", "known_error": "In our tests on 54 crystals with direct gaps over 1.2 eV, it missed the refractive index measured below the gap by 3% on average, while Abbe numbers were about a quarter too high, and absorption near the edge was often only half the measured."}, "notes": ["The onsets share the error of HSE06's gap. In our tests on 150 semiconductors to which it gave 1 to 4 eV, HSE06 missed the measured gap by 0.3 eV on average, and was up to about 1 eV too narrow in ionic ones.", "Coordinates of k are in the reciprocal axes of the conventional cell.", "The remaining notes are on the crystal's structure and ground state.", "The gap in r²SCAN+rVV10 is typically 20 to 30% too narrow, by our tests."], "values": {"refractive_index_at_long_wavelengths": 1.96, "electronic_permittivity": 3.83, "refractive_index_at_589_nm": 2.02, "refractive_index_at_589_nm_by_polarisation": {"along b": 1.93, "nearly perpendicular to the bc plane": 2.03, "at 3° from c": 2.09}, "birefringence_at_long_wavelengths": 0.137, "birefringence_at_589_nm": 0.163, "abbe_number": 22, "onset_of_direct_absorption_at_1_per_μm_eV": 4.1, "onset_above_band_gap_eV": 0.75, "onset_of_direct_absorption_at_10_per_μm_eV": 4.63, "direct_absorption_at_589_nm_per_μm": 0, "efficiency_of_an_ideal_solar_cell_0.5_μm_thick_by_direct_absorption_percent": 0.1}, "structure": {"cell": {"a": 12.984, "b": 6.672, "c": 9.38, "beta": 125.49}, "sites": [["K", "4i", 0.079, 0, 0.3668], ["K", "4i", 0.2978, 0, 0.1752], ["Si", "4i", 0.3818, 0, 0.8201], ["Se", "4i", 0.3892, 0, 0.5897], ["S", "4g", 0, 0.2564, 0], ["S", "4i", 0.2058, 0, 0.7765]], "relaxed_in": "r²SCAN+rVV10", "starting_structure": "a calculated one from the Open Quantum Materials Database"}, "ground_state": {"method": "r²SCAN+rVV10", "program": "dft", "energy_above_hull_meV_per_atom": 0, "magnetic_order": "none"}, "notes_on_the_results": {"notes": ["Every transition is moved up by 0.67 eV, which makes the least direct gap 3.62 eV, as in HSE06. The band gap in HSE06 is 3.35 eV, and without phonons nothing is absorbed between the two.", "The transition across r²SCAN+rVV10's least direct gap, at the zone-boundary point k = (1, 0, −0.5), is forbidden or nearly so: its Kane energy 2|p|²/m is under 0.01 eV. The first transition at that point whose mean Kane energy is 1 eV or more lies 1.10 eV higher.", "Direct absorption that is under 1 per μm, but can still matter in a thick piece, begins at the least direct gap of 3.62 eV.", "Some polarisation reaches 1 per μm at 3.94 eV, and at 4.40 eV all of them do, a spread of 0.46 eV. The first polarisation lies nearly perpendicular to the ab plane and the last along b, 90° apart.", "Up to 11 eV, the mean ε₂, smoothed by 0.1 eV, has a peak of 7.6 at 8.4 eV."]}, "run_times": {"this_property": ["HSE06 single point with band energies (12 atoms, 36 k-points, bands at 4 k-points): 23 s on 16 vCPUs (Intel Xeon).", "r²SCAN+rVV10 single point with independent-particle optics (12 atoms, 60 k-points, 110 bands, k·p interpolation between the k-points): 78 s on 4 vCPUs (Intel Xeon).", "r²SCAN+rVV10 single point with independent-particle optics (12 atoms, 60 k-points, 1 k-point for the optics, 26 empty bands): 46 s on 4 vCPUs (Intel Xeon).", "Together these used 14 vCPU-minutes."]}}